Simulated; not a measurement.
{"formula": "C8H18O4S4", "space_group": "C2/c", "property": "Bader charges", "method": {"name": "r²SCAN+rVV10, with Bader's analysis of the density", "program": "our DFT code", "known_error": "In our tests on over 100 crystals, our DFT code's and VASP's mean charges of an element differed by 0.01 e in the median, and by about 0.3 e at most, in perchlorates, where our DFT code's match a calculation with all the electrons."}, "notes": ["Sites are numbered by element in the order of the structure's list, and are given only where an element's atoms differ by 0.05 e or more.", "A Bader charge is not an oxidation state: in a salt it's usually smaller, and in an alloy it also counts how the atoms share the space.", "Our own script averages the atoms' charges, and gives any maximum of the density on a bond between two like atoms of a non-metal or metalloid to those atoms.", "The remaining notes are on the crystal's structure and ground state.", "In a crystal of molecules, the gap in r²SCAN+rVV10 was typically 35 to 45% narrower than by G₀W₀ in our tests."], "values": {"mean_charges_e": {"C": -0.04, "H": 0.04, "O": -1.34, "S": 1.23}, "charges_of_unlike_sites_e": {"S1": 2.47, "S2": -0.02}, "mean_basin_volumes_Å3": {"C": 9.0, "H": 6.5, "O": 18.3, "S": 16.5}}, "structure": {"cell": {"a": 12.172, "b": 5.571, "c": 19.795, "beta": 99.08}, "sites": [["C", "8f", 0.0904, 0.144, 0.0631], ["C", "8f", 0.1459, 0.332, 0.1127], ["C", "8f", 0.2046, 0.4766, 0.5759], ["C", "8f", 0.2244, 0.2211, 0.1718], ["H", "8f", 0.0369, 0.2261, 0.02], ["H", "8f", 0.043, 0.0149, 0.0884], ["H", "8f", 0.1561, 0.0453, 0.0434], ["H", "8f", 0.1501, 0.4056, 0.5313], ["H", "8f", 0.1847, 0.0735, 0.195], ["H", "8f", 0.2042, 0.3511, 0.8486], ["H", "8f", 0.2359, 0.3301, 0.6102], ["H", "8f", 0.2244, 0.064, 0.9413], ["H", "8f", 0.2552, 0.3529, 0.2108], ["O", "8f", 0.0502, 0.4374, 0.9072], ["O", "8f", 0.0876, 0.3277, 0.6959], ["S", "8f", 0.0368, 0.494, 0.1482], ["S", "8f", 0.0444, 0.228, 0.2971]], "relaxed_in": "r²SCAN+rVV10", "starting_structure": "a measured one from the Crystallography Open Database"}, "ground_state": {"method": "r²SCAN+rVV10", "program": "our DFT code", "energy_above_hull_meV_per_atom": 127, "magnetic_order": "none"}, "run_times": {"this_property": ["Our DFT code, r²SCAN+rVV10 single point with Bader charges (68 atoms, 60 k-points): 38 s on 16 vCPUs (AMD EPYC)."]}}